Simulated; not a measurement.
{"formula": "Nd2GeB2O8", "space_group": "Pbcn", "property": "electric field gradients and quadrupole couplings", "method": {"name": "r²SCAN", "program": "our DFT code", "known_error": "In our tests on 74 crystals, 83 quadrupole couplings of various elements lay typically 10% from the measured ones, and within 25% four times in five, though small ones can be far off."}, "notes": ["The gradients are for atoms at rest. Vzz is the tensor's principal value of largest size. A coupling is the size of eQVzz/h, for the isotope's tabulated quadrupole moment Q (Stone, IAEA, INDC(NDS)-0833, 2021). A site's number counts its element's sites in the structure's order.", "Any hyperfine field from the 4f moments of Nd is left out.", "The remaining notes are on the crystal's structure and ground state.", "Nd is calculated as trivalent, with its 4f electrons held in the core, so their moment and levels are left out. Its PAW file is pslibrary's, regenerated with an added f projector that was set by agreement with VASP.", "The gap in r²SCAN is usually too narrow, but the 4f levels that are left out, above all Pr's and Tb's, can really lie inside a wide gap, and make the real one narrower still."], "caution": "Some of these results are doubtful; see the notes after them.", "structure": {"cell": {"a": 13.746, "b": 4.487, "c": 9.499}, "sites": [["Nd", "8d", 0.1405, 0.0431, 0.0263], ["Ge", "4c", 0, 0.5756, 0.25], ["B", "8d", 0.2002, 0.4663, 0.2956], ["O", "8d", 0.0046, 0.2063, 0.8994], ["O", "8d", 0.1061, 0.3499, 0.2335], ["O", "8d", 0.1923, 0.461, 0.4461], ["O", "8d", 0.2194, 0.2275, 0.7396]], "relaxed_in": "r²SCAN", "starting_structure": "a measured one from the Crystallography Open Database"}, "values": {"sites": {"Nd": {"Vzz_1e21_V_per_m2": null}, "Ge": {"Vzz_1e21_V_per_m2": -6.08, "asymmetry": 0.22, "isotope": "73Ge", "quadrupole_coupling_size_MHz": 28.8, "highest_NQR_line_MHz": 4.79}, "B": {"Vzz_1e21_V_per_m2": -0.63, "asymmetry": 0.34, "Vzz_axis": "towards a neighbouring O", "isotope": "11B", "quadrupole_coupling_size_MHz": 0.623, "highest_NQR_line_MHz": 0.318}, "O1": {"Vzz_1e21_V_per_m2": 8.75, "asymmetry": 0.2, "isotope": "17O", "quadrupole_coupling_size_MHz": 5.42, "highest_NQR_line_MHz": 1.61}, "O2": {"Vzz_1e21_V_per_m2": 9.78, "asymmetry": 0.8, "isotope": "17O", "quadrupole_coupling_size_MHz": 6.05, "highest_NQR_line_MHz": 1.65}, "O3": {"Vzz_1e21_V_per_m2": 6.24, "asymmetry": 0.18, "isotope": "17O", "quadrupole_coupling_size_MHz": 3.86, "highest_NQR_line_MHz": 1.15}, "O4": {"Vzz_1e21_V_per_m2": 7.9, "asymmetry": 0.58, "isotope": "17O", "quadrupole_coupling_size_MHz": 4.89, "highest_NQR_line_MHz": 1.39}}}, "ground_state": {"method": "r²SCAN", "program": "our DFT code", "energy_above_hull_meV_per_atom": 0, "magnetic_order_without_4f_moments": "none"}, "notes_on_the_results": {"notes": ["In 10²¹ V/m², Vzz comes out as +18.7 (asymmetry 0.47) at Nd. That isn't given as a value, since the 4f electrons are frozen as a round shell, which leaves out their own gradient.", "By Löwdin's projections, B's p orbital along the axis of Vzz holds 0.62 electrons, and the two across it 0.59 each on average. These counts move charge from anions to cations, so they compare only between sites with like neighbours, and to about 0.03 electron. In our tests an imbalance of under 0.2 electron followed the gradient poorly.", "Where the asymmetry is near 1, Vzz's sign and axis say little."]}, "run_times": {"this_property": ["Our DFT code, r²SCAN single point with electric field gradients (52 atoms, 72 k-points): 35 s on 16 vCPUs (AMD EPYC).", "Our DFT code, r²SCAN single point (52 atoms, 72 k-points): 35 s on 16 vCPUs (AMD EPYC).", "Together these used 19 vCPU-minutes."]}}